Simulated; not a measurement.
{"material": "HfO2 with Ti on 3.12% of the cation sites, stress-free", "series": ["Fluorite oxides with 1 Ti on cation sites, in a cell of 32 formula units, stress-free: the host changes", "HfO2 with 1 X on cation sites, in a cell of 32 formula units, stress-free: the element X changes", "HfO2 with n Ti on cation sites, in a cell of 32 formula units, stress-free: the number n changes"], "method": "Plane-wave PAW DFT in our DFT code, with static nuclei, in a neutral periodic cell of 32 formula units, Hf31TiO64. Structures were searched with the learned potential PET-MAD, which also proposed the steps, and relaxed on r²SCAN+rVV10's forces at the k-point (¼, ¼, ¼). Values in r²SCAN, PBEsol and LDA are each relaxed again in that functional, on its own lattice, and HSE06's are single points on the r²SCAN+rVV10 structures. Energies, gaps and charges are taken on four k-points that include Γ, after a search for lower electronic states, which also tries spin in the main method, and in the others if the gap is narrow. A gap is between the last filled and the first empty level there, a defect's included. The smooth cutoff is centred at 570 eV, or 510 eV in HSE06. The cell's edges are free and its angles held. The polar phase's long axis is a, its polar and spacer layers alternate along b, and its polar axis is c. Space groups are those of the pure oxides. The starting state was tested for a plateau by relaxing its atoms further, towards 0.001 eV/Å, and then its cell if they moved, and any fall of over 0.5 meV per formula unit was kept. The reversed states and any minimum on a route weren't tested so. The cations are in one fixed quasi-random arrangement. Coordinations are Hoppe's effective ones, with their weighted bond lengths. The dopants' and vacancies' sites aren't searched again in the reversed state, so it can differ in energy. Uniform reversal is a climbing elastic band on which the rows of anions along c are held in step, as is the ions' net shift along a and b. The atoms are otherwise free. A barrier is its top over the starting state. That top wasn't tested for a second unstable direction, so a lower way may lie beside it. The polarisation is half the charge that a reversal moves along c, by Berry phases. Those phases, and the images' and the reversed state's energies, are at (¼, ¼, ¼). The steepest slope is the field along c at which the band's own path would run downhill throughout. Nothing is relaxed in a field, so it only estimates the intrinsic coercive field. Real films switch by nuclei and moving walls, at lower fields. The free path holds no atoms, and its barrier depends on the cell's size. It was searched with PET-MAD, on which its way between the saddles rests. The other methods have only the saddle that is highest in the main one.", "known_errors": ["The checks against measurements give mean differences, for r²SCAN+rVV10 unless another method is named. Our marks were set beforehand. A value's is in brackets, and changes between compositions or stresses have to be within 50% of their size, with 80% going the right way.", "The polarisation by the tetragonal route, against spontaneous ones inferred from Y-doped HfO2 films: 12% off on 3 values (mark 20%). This met our marks.", "That polarisation, against √3 times the remanent one of (111) HfO2 films with Ce, Y or Zr: 2.1 times as large on 5 values (mark 20%); the changes are 46% off; 2 of 2 go the right way. This missed our marks. A remanent value counts only the part of a film that is polar and switches.", "The steepest slope of a uniform reversal's energy against its polarisation, on the route where it's least, against the coercive fields along c of (111) HfO2 films with Ce, Y or Zr: 7.7 times as large on 5 values (mark 50%). This missed our marks. Films switch by nuclei and moving walls.", "Barriers have no measured values. Other dopants weren't checked, nor the effects of vacancies or strain.", "VASP's r²SCAN+rVV10 differs by 4% on 22 barriers (of 74 meV per formula unit on average).", "In undoped crystals, on 24 barriers (of 106 meV per formula unit on average), the differences from the RPA are 5% for r²SCAN+rVV10, 7% for r²SCAN, 5% for PBEsol, 9% for LDA and 12% for HSE06.", "The free path is searched twice, the second time harder, and the lower sound one is kept. ", "Our DFT code warns that the Berry phases' mesh is coarse, but 2×2×4 k-points changed 15 polarisations by 0.3% at most.", "Another quasi-random arrangement of the dopants changed 48 uniform barriers by 11% on average, and 37 meV per formula unit at most."], "starting_state": {"r²SCAN+rVV10": {"a_b_c_A": [5.226, 5.008, 5.036], "volume_per_cation_site_A3": 32.96, "by_element": {"Ti": {"coordination": 6.1, "bond_A": 2.027, "bader_charge_e": 2.36}, "Hf": {"coordination": 6.8, "bond_A": 2.13, "bader_charge_e": 2.73}, "O": {"coordination": 3.4, "bond_A": 2.125, "bader_charge_e": -1.36}}, "mean_anion_shifts_from_fluorite_A": {"tetragonal_along_a": 0.354, "polar_along_c": 0.286, "antipolar_along_c": 0.285}}, "gap_eV": {"r²SCAN+rVV10": 3.39, "HSE06": 4.69}}, "uniform_reversal": {"by the tetragonal structure": {"motion": "The threefold oxygens go back through their fluorite sites, and the same layers end polar.", "barrier_meV_per_formula_unit": {"r²SCAN+rVV10": 78.0, "r²SCAN": 75.5, "PBEsol": 73.0, "LDA": 74.3, "HSE06": 70.5}, "polarisation_uC_per_cm2": {"r²SCAN+rVV10": 54.1, "r²SCAN": 51.8, "PBEsol": 54.5, "LDA": 57.2}, "steepest_slope_as_a_field_there_and_back_MV_per_cm": {"r²SCAN+rVV10": [17.9, 18.3], "r²SCAN": [17.7, 17.8], "PBEsol": [16.9, 17.2], "LDA": [18.6, 18.5]}, "reversed_state's_energy_meV_per_formula_unit": {"r²SCAN+rVV10": 0.0, "r²SCAN": 0.0, "PBEsol": 0.0, "LDA": 0.0}, "r²SCAN+rVV10": {"tetragonal_minimum": "yes", "anions'_mean_travel_against_the_cations_A": 0.571, "effective_charge_of_an_anion_over_that_travel_e": -1.95, "images": {"charge_switched_uC_per_cm2": [0.0, 7.5, 14.6, 21.9, 29.1, 35.3, 54.1, 73.1, 79.5, 86.5, 93.6, 100.8, 108.3], "energy_meV_per_formula_unit": [0.0, 9.4, 32.5, 58.5, 74.5, 77.9, 72.8, 78.0, 74.2, 58.6, 32.7, 9.6, 0.0], "largest_force_left_eV_per_A": 0.04}}, "top": {"r²SCAN+rVV10": {"a_b_c_A": [5.198, 5.044, 5.048], "volume_per_cation_site_A3": 33.09, "by_element": {"Ti": {"coordination": 4.2, "bond_A": 1.896, "bader_charge_e": 2.33}, "Hf": {"coordination": 6.4, "bond_A": 2.125, "bader_charge_e": 2.74}, "O": {"coordination": 3.1, "bond_A": 2.116, "bader_charge_e": -1.36}}, "mean_anion_shifts_from_fluorite_A": {"tetragonal_along_a": 0.297, "polar_along_c": -0.092, "antipolar_along_c": -0.059}}, "gap_eV": {"r²SCAN+rVV10": 3.79, "HSE06": 5.09}}}, "with the layers changing roles": {"motion": "The spacer layers turn polar as the polar ones turn into spacers. Halfway is the Pbcn structure, or the tetragonal one where the antipolar shift vanishes.", "barrier_meV_per_formula_unit": {"r²SCAN+rVV10": 82.0, "r²SCAN": 55.0, "PBEsol": 80.4, "HSE06": 41.0}, "HSE06_along_the_band": {"about": "The r²SCAN+rVV10 top is image 8, where the start is 0. HSE06 was run on each inner image whose r²SCAN+rVV10 energy over the start is positive and exceeds 80% of HSE06's at that top, and its highest counts as its top. Its own path wasn't relaxed.", "energy_by_image_meV_per_formula_unit": {"2": 28.0, "3": 41.0, "4": 37.7, "5": 7.6, "6": -14.4, "7": 7.3, "8": 37.7, "9": 41.0, "10": 28.1}}, "another_way": "In r²SCAN+rVV10 this band keeps an antipolar shift halfway, as the Pbcn structure does. A second band to the same state, begun by the tetragonal structure, has a barrier of 81.4 meV per formula unit.", "polarisation_uC_per_cm2": {"r²SCAN+rVV10": 54.1, "r²SCAN": 51.8, "PBEsol": 54.5, "LDA": 57.2}, "steepest_slope_as_a_field_there_and_back_MV_per_cm": {"r²SCAN+rVV10": [15.6, 15.6], "r²SCAN": [18.0, 18.0], "PBEsol": [15.3, 15.2], "LDA": [20.8, 20.8]}, "reversed_state's_energy_meV_per_formula_unit": {"r²SCAN+rVV10": 0.0, "r²SCAN": 0.0, "PBEsol": 0.0, "LDA": 0.0}, "antipolar_shift_near_halfway_A": {"r²SCAN+rVV10": 0.4, "r²SCAN": 0.4, "PBEsol": 0.4, "LDA": 0.39}, "r²SCAN+rVV10": {"anions'_mean_travel_against_the_cations_A": 0.571, "effective_charge_of_an_anion_over_that_travel_e": -1.95, "images": {"charge_switched_uC_per_cm2": [0.0, 10.4, 21.7, 31.3, 38.3, 48.4, 54.1, 59.7, 70.0, 77.0, 86.5, 97.9, 108.3], "energy_meV_per_formula_unit": [0.0, 15.1, 50.3, 75.3, 82.1, 67.8, 55.7, 67.6, 82.2, 75.4, 50.5, 15.2, 0.0], "largest_force_left_eV_per_A": 0.04}}, "top": {"r²SCAN+rVV10": {"a_b_c_A": [5.497, 4.985, 5.107], "volume_per_cation_site_A3": 34.99, "by_element": {"Ti": {"coordination": 5.5, "bond_A": 1.966, "bader_charge_e": 2.38}, "Hf": {"coordination": 5.8, "bond_A": 2.085, "bader_charge_e": 2.74}, "O": {"coordination": 2.9, "bond_A": 2.08, "bader_charge_e": -1.36}}, "mean_anion_shifts_from_fluorite_A": {"tetragonal_along_a": 0.482, "polar_along_c": -0.095, "antipolar_along_c": 0.312}}, "gap_eV": {"r²SCAN+rVV10": 3.87, "HSE06": 5.18}}}, "across the cation planes": {"motion": "The threefold oxygens go on through a plane of cations, by the Pbcm structure. That moves charge the opposite way to the other two routes.", "barrier_meV_per_formula_unit": {"r²SCAN+rVV10": 160.2, "r²SCAN": 174.0, "PBEsol": 162.5, "LDA": 158.6, "HSE06": 190.9}, "polarisation_uC_per_cm2": {"r²SCAN+rVV10": 68.3, "r²SCAN": 69.9, "PBEsol": 68.0, "LDA": 67.4}, "steepest_slope_as_a_field_there_and_back_MV_per_cm": {"r²SCAN+rVV10": [16.9, 16.9], "r²SCAN": [17.7, 17.7], "PBEsol": [17.3, 17.3], "LDA": [17.8, 17.8]}, "reversed_state's_energy_meV_per_formula_unit": {"r²SCAN+rVV10": 0.0, "r²SCAN": 0.0, "PBEsol": 0.1, "LDA": 0.1}, "r²SCAN+rVV10": {"anions'_mean_travel_against_the_cations_A": 0.688, "effective_charge_of_an_anion_over_that_travel_e": -2.04, "images": {"charge_switched_uC_per_cm2": [0.0, 8.1, 19.2, 34.1, 50.9, 68.3, 85.5, 102.4, 117.4, 128.4, 136.5], "energy_meV_per_formula_unit": [0.0, 10.2, 43.2, 94.6, 141.5, 160.1, 141.6, 94.7, 43.2, 10.2, 0.0], "largest_force_left_eV_per_A": 0.05}}, "top": {"r²SCAN+rVV10": {"a_b_c_A": [5.254, 4.963, 4.932], "volume_per_cation_site_A3": 32.15, "by_element": {"Ti": {"coordination": 5.6, "bond_A": 1.98, "bader_charge_e": 2.34}, "Hf": {"coordination": 6.2, "bond_A": 2.113, "bader_charge_e": 2.72}, "O": {"coordination": 3.1, "bond_A": 2.094, "bader_charge_e": -1.35}}, "mean_anion_shifts_from_fluorite_A": {"tetragonal_along_a": 0.367, "polar_along_c": 0.616, "antipolar_along_c": 0.617}}, "gap_eV": {"r²SCAN+rVV10": 3.59, "HSE06": 4.77}}}}, "easiest_uniform_route": {"r²SCAN+rVV10": "by the tetragonal structure", "r²SCAN": "with the layers changing roles", "PBEsol": "by the tetragonal structure", "HSE06": "with the layers changing roles", "note": "r²SCAN+rVV10 counts the second band with the layers changing roles. The other methods have only the first bands."}, "lowest_free_path_found": {"search": "PET-MAD relaxed 14 paths, towards 3 reversed states. The one that was kept, by its r²SCAN+rVV10 top, began as the route across the cation planes, taken by single rows of oxygen. It has 5 high summits in PET-MAD, of which r²SCAN+rVV10 refined 1.", "barrier_meV_per_formula_unit": {"r²SCAN+rVV10": 60.2, "PBEsol": 59.0, "LDA": 58.3}, "PET-MAD": {"deepest_well_on_the_way_under_both_polar_states_meV_per_formula_unit": 12}, "r²SCAN+rVV10": {"barrier_eV_per_cell": 1.93, "barrier_over_the_lowest_uniform_one": 0.77, "rows_of_oxygen_at_the_top": {"under a fifth of the way": 0, "on their way": 3, "over four fifths of the way": 5}}, "top": {"r²SCAN+rVV10": {"a_b_c_A": [5.219, 4.983, 5.027], "volume_per_cation_site_A3": 32.68, "by_element": {"Ti": {"coordination": 6.2, "bond_A": 2.029, "bader_charge_e": 2.36}, "Hf": {"coordination": 6.7, "bond_A": 2.129, "bader_charge_e": 2.73}, "O": {"coordination": 3.4, "bond_A": 2.121, "bader_charge_e": -1.36}}, "mean_anion_shifts_from_fluorite_A": {"tetragonal_along_a": 0.319, "polar_along_c": 0.808, "antipolar_along_c": 0.806}}, "gap_eV": {"r²SCAN+rVV10": 3.4, "HSE06": 4.67}}}, "changes": {"from": "HfO2, stress-free", "the barrier to uniform reversal by the tetragonal structure, in meV per formula unit": {"r²SCAN+rVV10": -7.6, "r²SCAN": -9.1, "PBEsol": -6.8, "LDA": -4.6, "HSE06": -9.7, "methods_agree_on_the_sign": "yes"}, "the barrier to uniform reversal with the layers changing roles, in meV per formula unit": {"r²SCAN": -10.5, "HSE06": -11.0, "methods_agree_on_the_sign": "yes"}, "the barrier to uniform reversal across the cation planes, in meV per formula unit": {"r²SCAN+rVV10": -7.5, "r²SCAN": -8.0, "PBEsol": -8.0, "LDA": -7.6, "HSE06": -9.2, "methods_agree_on_the_sign": "yes"}, "the barrier on the lowest free path found, in meV per formula unit": {"r²SCAN+rVV10": -0.7, "r²SCAN": -0.3, "PBEsol": -1.0, "LDA": -1.4, "HSE06": -0.7, "methods_agree_on_the_sign": "too close to tell"}, "the polarisation that reverses by the tetragonal structure, in μC/cm²": {"r²SCAN+rVV10": 0.2, "r²SCAN": -0.4, "PBEsol": 0.1, "LDA": 0.3, "methods_agree_on_the_sign": "too close to tell"}, "the polarisation that reverses across the cation planes, in μC/cm²": {"r²SCAN+rVV10": 0.1, "r²SCAN": 0.6, "PBEsol": 0.3, "LDA": 0.0, "methods_agree_on_the_sign": "too close to tell"}}, "r²SCAN+rVV10_structure_at_the_top_by_the_tetragonal_structure": {"cell_A": [[10.396, 0.0, 0.0], [0.0, 10.089, 0.0], [0.0, 0.0, 10.095]], "fractional_positions": {"Ti": "0.9942 0.0005 0.0246", "Hf": "0.9952 0.0022 0.5249; 0.0047 0.2473 0.2703; 0.0040 0.2433 0.7793; 0.9955 0.5022 0.0242; 0.9955 0.5016 0.5248; 0.0010 0.7531 0.2697; 0.0045 0.7512 0.7763; 0.2560 0.0065 0.2760; 0.2568 0.9989 0.7752; 0.2490 0.2496 0.0277; 0.2414 0.2483 0.5276; 0.2506 0.5041 0.2741; 0.2521 0.5003 0.7758; 0.2490 0.7501 0.0221; 0.2421 0.7486 0.5228; 0.4959 0.0021 0.0257; 0.4959 0.0020 0.5250; 0.5048 0.2510 0.2778; 0.5030 0.2500 0.7735; 0.4956 0.5018 0.0254; 0.4947 0.5019 0.5253; 0.5041 0.7464 0.2782; 0.5056 0.7468 0.7735; 0.7537 0.9986 0.2744; 0.7528 0.0040 0.7751; 0.7435 0.2478 0.0223; 0.7472 0.2484 0.5233; 0.7572 0.4994 0.2753; 0.7567 0.5044 0.7753; 0.7427 0.7468 0.0280; 0.7480 0.7489 0.5263", "O": "0.1532 0.1331 0.1582; 0.1010 0.1208 0.4023; 0.1468 0.1202 0.6555; 0.0949 0.1076 0.9080; 0.0965 0.3752 0.1367; 0.1565 0.3659 0.3847; 0.0898 0.3639 0.6348; 0.1569 0.3558 0.8814; 0.1474 0.6317 0.1497; 0.0985 0.6212 0.3965; 0.1483 0.6189 0.6472; 0.1015 0.6132 0.8960; 0.0867 0.8784 0.1243; 0.1556 0.8652 0.3772; 0.0923 0.8646 0.6298; 0.1633 0.8529 0.8725; 0.4020 0.1340 0.1481; 0.3519 0.1342 0.3997; 0.3976 0.1295 0.6491; 0.3488 0.1279 0.8999; 0.3437 0.3889 0.1355; 0.4060 0.3881 0.3843; 0.3419 0.3834 0.6365; 0.4052 0.3821 0.8875; 0.3986 0.6353 0.1447; 0.3502 0.6336 0.3951; 0.3975 0.6311 0.6464; 0.3521 0.6282 0.8966; 0.3384 0.8913 0.1312; 0.4069 0.8872 0.3827; 0.3429 0.8845 0.6323; 0.4096 0.8825 0.8852; 0.6522 0.1145 0.1430; 0.6015 0.1182 0.3951; 0.6485 0.1187 0.6445; 0.5989 0.1203 0.8952; 0.5931 0.3627 0.1334; 0.6566 0.3651 0.3841; 0.5913 0.3643 0.6329; 0.6561 0.3686 0.8847; 0.6476 0.6148 0.1474; 0.6017 0.6180 0.3980; 0.6484 0.6198 0.6474; 0.6021 0.6204 0.8976; 0.5907 0.8632 0.1362; 0.6558 0.8654 0.3874; 0.5941 0.8667 0.6366; 0.6601 0.8678 0.8880; 0.9054 0.1193 0.1370; 0.8513 0.1342 0.3877; 0.8978 0.1330 0.6407; 0.8474 0.1419 0.8862; 0.8464 0.3728 0.1400; 0.9075 0.3847 0.3856; 0.8398 0.3867 0.6341; 0.9075 0.3898 0.8840; 0.8969 0.6236 0.1473; 0.8503 0.6329 0.3949; 0.8992 0.6314 0.6462; 0.8524 0.6399 0.8945; 0.8433 0.8713 0.1461; 0.9044 0.8838 0.3916; 0.8453 0.8811 0.6445; 0.9142 0.8955 0.8936"}}, "run_times": ["tighter r²SCAN+rVV10 relaxations of the phases in our DFT code, 5 runs (96 atoms): 57 to 137 s each on 8 vCPUs (AMD EPYC, Intel Xeon).", "one route's r²SCAN+rVV10 relaxations and elastic bands in our DFT code, with starts and steps from PET-MAD, 3 runs (96 atoms): 890 to 1,327 s each on 4 vCPUs (AMD EPYC).", "a search for paths with PET-MAD, and its r²SCAN+rVV10 saddles in our DFT code (96 atoms): 1,014 s on 8 vCPUs (AMD EPYC).", "a search for paths with PET-MAD, and its r²SCAN+rVV10 saddles in our DFT code (96 atoms): 972 s on 16 vCPUs (AMD EPYC).", "r²SCAN+rVV10 single points in our DFT code, with a search for lower electronic states and Bader charges (96 atoms): 711 s on 16 vCPUs (AMD EPYC).", "the phases, bands and saddle relaxed again in r²SCAN, in our DFT code, with steps from PET-MAD (96 atoms): 1,231 s on 8 vCPUs (AMD EPYC).", "tighter r²SCAN relaxations of the phases in our DFT code (96 atoms): 260 s on 8 vCPUs (AMD EPYC).", "r²SCAN single points in our DFT code, with a search for lower electronic states (96 atoms): 370 s on 16 vCPUs (AMD EPYC).", "the phases, bands and saddle relaxed again in PBEsol, in our DFT code, with steps from PET-MAD (96 atoms): 837 s on 8 vCPUs (AMD EPYC).", "tighter PBEsol relaxations of the phases in our DFT code (96 atoms): 235 s on 8 vCPUs (AMD EPYC).", "PBEsol single points in our DFT code, with a search for lower electronic states (96 atoms): 95 s on 16 vCPUs (AMD EPYC).", "the phases, bands and saddle relaxed again in LDA, in our DFT code, with steps from PET-MAD (96 atoms): 1,026 s on 8 vCPUs (AMD EPYC).", "tighter LDA relaxations of the phases in our DFT code (96 atoms): 345 s on 8 vCPUs (AMD EPYC).", "LDA single points in our DFT code, with a search for lower electronic states (96 atoms): 149 s on 16 vCPUs (Intel Xeon).", "HSE06 single points in our DFT code, with a search for lower electronic states (96 atoms): 73 s on one H200.", "r²SCAN+rVV10 single points in our DFT code, with a search for lower electronic states and Berry phases (96 atoms): 1,076 s on 16 vCPUs (AMD EPYC).", "r²SCAN single points in our DFT code, with a search for lower electronic states and Berry phases (96 atoms): 1,133 s on 16 vCPUs (AMD EPYC).", "PBEsol single points in our DFT code, with a search for lower electronic states and Berry phases (96 atoms): 316 s on 16 vCPUs (AMD EPYC).", "LDA single points in our DFT code, with a search for lower electronic states and Berry phases (96 atoms): 406 s on 16 vCPUs (Intel Xeon).", "one route's r²SCAN+rVV10 relaxations and elastic bands in our DFT code, with starts and steps from PET-MAD (96 atoms): 1,025 s on 8 vCPUs (Intel Xeon).", "r²SCAN+rVV10 single points in our DFT code, with a search for lower electronic states (96 atoms): 94 s on 16 vCPUs (AMD EPYC).", "HSE06 single points in our DFT code, with a search for lower electronic states (96 atoms): 80 s on one H100."]}